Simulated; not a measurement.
{"material": "amorphous SiO₂/largely crystalline HfO₂ with an oxide layer of 50% Ba and 50% La", "family": "dipole layers between amorphous silica and largely crystalline hafnia", "design": {"dopant": "Ba", "codopant": "La", "share": 50}, "added_cations_1e14_per_cm2": {"Ba": 3.63, "La": 3.63}, "method": "Learned potentials made this structure. NEP89 quenched the two films, and PET-MAD relaxed them, and then, with every mass set to 25 u, melted the middle of the stack at 5000 K, held it at 3200 K for 4.5 ps, cooled it to 1400 K in 9 ps and then to 100 K, and relaxed it. r²SCAN at 500 eV (PAW, Γ point, dipole correction) then relaxed it for up to 12 steps, towards 0.12 eV/Å. Atoms tagged 0 stayed where the potentials put them, and those tagged 2 moved as one body. The undoped stacks' and crystalline oxides' values were calculated beforehand in the DFT code, with the same PAW files. A threshold shift is the vacuum step of a blank, which is the same stack with a layer of HfO₂, less this stack's.", "check_against_measurements": "This method missed its check: for six elements, differences between mean shifts were 0.32 V off, where 0.25 was allowed and predicting no change gives 0.44. That supports a large change's direction, and not its size. The other quantities are unchecked. No measured shift was compared for Ba.", "limits": "There is no silicon channel, gate metal or fixed charge, and the layer was put at the interface by hand. The potentials have no explicit long-range electrostatics. PET-MAD's energies favour large dipoles more than r²SCAN's do, so it probably exaggerates differences between layers. The slab's free faces can set its gap. The melt's height is fixed by an assumed volume for each oxide, which the added thickness mostly repeats.", "note": "This is one small glass. Its step scatters from glass to glass by 0.6 to 1.2 V, depending on the layer, so only the mean of many is a prediction. A state's shares are as the DFT code divides it among the atoms, and another division would give other shares.", "zero_of_the_shifts": "The blank only adds HfO₂ to HfO₂, which should shift nothing, yet its vacuum step lies 0.26 ± 0.05 V from that of the stack with no layer, for an unknown cause. So the zero of these shifts is unsure by about that much, and those from the blank were mostly more negative than the measured ones.", "threshold_shift_of_all_cells_V": {"mean": -1.017, "standard_error": 0.071, "cells": 128, "mean_from_the_stack_with_no_layer": -0.752}, "r2SCAN": {"vacuum_step_hafnia_less_silica_eV": -1.134, "slab_gap_eV": 4.018, "highest_filled_state_shares": {"O": 0.94, "Si": 0.0, "Hf": 0.04, "La": 0.02, "Ba": 0.0}, "lowest_empty_state_shares": {"O": 0.4, "Si": 0.0, "Hf": 0.59, "La": 0.01, "Ba": 0.0}, "threshold_shift_V": 0.032, "largest_force_left_eV_per_angstrom": 0.459, "dopants": {"Ba": {"effective_coordination_number": 5.77, "oxygen_bond_angstrom": 2.733, "share_of_its_oxygens_on_Si": 0.33, "share_of_its_oxygens_on_Hf": 0.81}, "La": {"effective_coordination_number": 5.41, "oxygen_bond_angstrom": 2.421, "share_of_its_oxygens_on_Si": 0.48, "share_of_its_oxygens_on_Hf": 0.65}}, "Si_O_Si_bridges": 41, "oxygens_on_one_Si": 14, "O_O_bonds": 0}, "structure_from_the_learned_potentials": {"cell_angstrom": [10.5, 10.5, 30.0], "elements": "O Si O Si O O Si Si O Si O Si O O O O Si O O O O Si Si O O O Si O O O O O Si O O O O Si O O O O Si O O Si Si Si O O O Si O O Si O O O O O O Si Si O O O O O Si Si Si Si O O O O O Hf O Hf O Hf O O O O Hf O O O Hf O O O Hf Hf O O O O O Hf O O O Hf O O O O O Hf Hf Hf Hf Hf Hf O O Hf O O O O Hf Hf O Hf O O Hf O Hf O O O O Hf Hf Hf O O O O La La O O O O La Ba Ba Ba O O O O O O Ba La", "tags": "110001111000001110101000011001101010100010010100000011001001111111111100121211121111221212211211111221221222122112122122212212122222111122121211111111111111111111", "positions_angstrom": [[1.27, 2.272, 11.668], [3.294, 1.316, 15.228], [5.775, 4.204, 5.742], [0.482, 7.724, 6.386], [7.397, 4.171, 7.752], [2.936, 3.501, 10.049], [5.543, 9.221, 11.268], [1.019, 6.514, 11.377], [1.75, 1.045, 14.931], [7.151, 4.893, 6.305], [1.87, 5.605, 8.621], [2.647, 4.184, 8.631], [4.549, 8.046, 6.643], [10.038, 4.964, 7.617], [7.104, 2.711, 9.844], [6.481, 5.188, 10.561], [6.351, 6.657, 10.01], [0.224, 9.252, 5.841], [7.746, 7.56, 9.794], [6.677, 8.81, 7.756], [3.396, 3.722, 12.616], [1.114, 0.074, 6.294], [10.056, 5.0, 5.986], [2.691, 8.866, 8.547], [0.391, 0.531, 7.662], [9.943, 4.564, 13.994], [2.275, 3.597, 11.5], [0.072, 7.45, 7.961], [1.223, 1.496, 5.513], [10.379, 6.27, 10.194], [10.207, 0.343, 12.416], [8.544, 4.627, 5.481], [2.597, 9.05, 10.164], [0.797, 4.043, 5.505], [4.009, 7.688, 17.779], [3.434, 2.932, 5.797], [6.678, 9.88, 10.206], [5.918, 7.465, 7.274], [4.088, 4.281, 7.896], [10.306, 6.548, 5.503], [5.601, 7.581, 11.116], [8.363, 1.619, 7.847], [0.286, 5.98, 8.642], [8.396, 4.136, 11.84], [2.669, 10.062, 6.347], [7.945, 6.47, 15.294], [9.507, 0.617, 8.469], [7.537, 9.067, 9.102], [5.611, 6.534, 8.567], [2.092, 7.518, 6.334], [8.942, 9.605, 8.574], [4.738, 3.371, 6.699], [6.028, 3.062, 12.171], [9.942, 1.186, 9.937], [7.131, 2.637, 8.237], [1.788, 3.089, 7.759], [7.528, 5.517, 14.011], [5.706, 2.26, 7.47], [6.842, 6.506, 6.337], [8.23, 5.552, 16.616], [4.024, 9.56, 10.784], [6.968, 3.74, 11.101], [3.443, 4.201, 14.199], [6.054, 9.689, 12.703], [3.986, 2.702, 14.715], [2.089, 7.639, 10.826], [6.402, 1.954, 15.971], [1.556, 10.245, 10.548], [0.514, 0.855, 11.117], [8.436, 4.272, 13.472], [1.808, 2.898, 6.121], [3.081, 8.616, 6.981], [10.326, 7.994, 18.132], [1.94, 8.727, 24.515], [7.299, 6.102, 18.948], [5.44, 8.725, 24.511], [1.952, 7.633, 19.673], [0.261, 8.725, 20.073], [0.759, 2.456, 18.158], [3.691, 2.328, 24.077], [4.043, 0.387, 18.974], [3.595, 6.216, 20.334], [4.402, 5.334, 14.735], [5.194, 2.946, 18.535], [3.693, 3.797, 22.686], [7.192, 3.796, 22.695], [1.405, 4.136, 19.178], [1.949, 6.284, 24.459], [1.917, 9.372, 16.998], [0.19, 3.8, 22.698], [7.19, 2.323, 24.081], [7.1, 0.95, 18.442], [2.241, 7.212, 15.448], [8.94, 6.283, 24.466], [4.977, 9.174, 18.971], [9.289, 6.261, 18.332], [0.455, 7.007, 12.797], [9.173, 7.323, 20.283], [1.854, 2.567, 20.415], [1.944, 3.476, 24.507], [7.194, 1.071, 22.495], [1.892, 7.468, 17.528], [3.699, 6.326, 22.5], [0.183, 1.074, 22.5], [2.94, 5.279, 18.522], [5.443, 4.915, 22.983], [0.188, 9.046, 22.701], [7.193, 6.324, 22.504], [4.261, 0.14, 14.734], [3.689, 9.046, 22.694], [8.938, 3.475, 24.515], [5.281, 1.311, 17.443], [0.697, 6.064, 14.858], [3.692, 7.577, 24.087], [1.161, 0.708, 17.11], [0.19, 7.579, 24.094], [8.94, 4.916, 22.99], [5.604, 0.05, 20.889], [5.442, 1.032, 24.447], [7.19, 7.576, 24.091], [3.689, 1.071, 22.495], [8.916, 2.019, 20.172], [7.192, 9.043, 22.696], [5.442, 6.282, 24.46], [7.507, 0.491, 20.3], [0.189, 2.328, 24.085], [7.087, 8.991, 19.401], [5.441, 10.159, 22.978], [0.192, 6.326, 22.509], [8.938, 8.727, 24.519], [1.939, 10.163, 22.983], [5.438, 3.474, 24.507], [7.132, 7.249, 20.478], [5.584, 9.698, 17.083], [1.53, 10.172, 20.891], [0.116, 10.45, 18.785], [1.939, 1.036, 24.451], [8.939, 10.163, 22.984], [0.282, 1.289, 20.344], [1.943, 4.916, 22.985], [9.33, 7.277, 14.941], [8.936, 1.033, 24.458], [2.025, 5.071, 20.912], [5.095, 4.954, 20.823], [4.185, 2.262, 20.486], [6.121, 1.524, 13.762], [6.753, 7.53, 15.556], [1.509, 4.998, 11.584], [5.075, 7.674, 20.394], [9.928, 0.982, 16.11], [10.482, 2.141, 14.068], [8.612, 2.858, 17.587], [8.847, 8.493, 12.549], [5.327, 5.115, 17.207], [0.503, 5.886, 16.916], [9.174, 10.026, 20.909], [1.878, 4.378, 14.632], [8.178, 2.782, 14.065], [3.224, 1.49, 16.838], [10.027, 4.737, 19.26], [8.259, 9.531, 16.935], [4.472, 8.338, 15.444]]}, "structure_after_r2SCAN": {"cell_angstrom": [10.5, 10.5, 30.0], "elements": "O Si O Si O O Si Si O Si O Si O O O O Si O O O O Si Si O O O Si O O O O O Si O O O O Si O O O O Si O O Si Si Si O O O Si O O Si O O O O O O Si Si O O O O O Si Si Si Si O O O O O Hf O Hf O Hf O O O O Hf O O O Hf O O O Hf Hf O O O O O Hf O O O Hf O O O O O Hf Hf Hf Hf Hf Hf O O Hf O O O O Hf Hf O Hf O O Hf O Hf O O O O Hf Hf Hf O O O O La La O O O O La Ba Ba Ba O O O O O O Ba La", "tags": "110001111000001110101000011001101010100010010100000011001001111111111100121211121111221212211211111221221222122112122122212212122222111122121211111111111111111111", "positions_angstrom": [[1.212, 2.223, 11.672], [2.826, 0.518, 15.072], [5.775, 4.204, 5.742], [0.482, 7.724, 6.386], [7.397, 4.171, 7.752], [2.9, 3.496, 10.056], [5.523, 9.168, 11.24], [0.899, 6.456, 11.402], [1.28, 0.142, 14.881], [7.151, 4.893, 6.305], [1.87, 5.605, 8.621], [2.647, 4.184, 8.631], [4.549, 8.046, 6.643], [10.038, 4.964, 7.617], [7.026, 2.647, 9.824], [6.538, 5.147, 10.562], [6.377, 6.619, 10.008], [0.224, 9.252, 5.841], [7.746, 7.552, 9.78], [6.677, 8.81, 7.756], [3.297, 3.685, 12.64], [1.114, 0.074, 6.294], [10.056, 5.0, 5.986], [2.691, 8.866, 8.547], [0.391, 0.531, 7.662], [9.576, 4.144, 14.13], [2.198, 3.55, 11.499], [0.072, 7.45, 7.961], [1.223, 1.496, 5.513], [10.313, 6.213, 10.173], [10.135, 0.264, 12.363], [8.544, 4.627, 5.481], [2.537, 9.01, 10.175], [0.797, 4.043, 5.505], [3.586, 7.073, 17.808], [3.434, 2.932, 5.797], [6.606, 9.858, 10.156], [5.918, 7.465, 7.274], [4.088, 4.281, 7.896], [10.306, 6.548, 5.503], [5.616, 7.529, 11.125], [8.363, 1.619, 7.847], [0.286, 5.98, 8.642], [8.27, 3.829, 11.903], [2.669, 10.062, 6.347], [7.551, 6.006, 15.274], [9.507, 0.617, 8.469], [7.537, 9.067, 9.102], [5.611, 6.534, 8.567], [2.092, 7.518, 6.334], [8.942, 9.605, 8.574], [4.738, 3.371, 6.699], [5.845, 2.961, 12.116], [9.927, 1.203, 9.922], [7.131, 2.637, 8.237], [1.788, 3.089, 7.759], [7.126, 4.975, 14.073], [5.706, 2.26, 7.47], [6.842, 6.506, 6.337], [7.766, 5.16, 16.659], [3.976, 9.466, 10.817], [6.85, 3.634, 11.098], [3.059, 3.608, 14.264], [6.072, 9.684, 12.647], [3.223, 1.925, 14.339], [1.946, 7.636, 10.87], [5.812, 1.565, 16.002], [1.529, 10.239, 10.525], [0.471, 0.828, 11.108], [8.116, 3.809, 13.525], [1.808, 2.898, 6.121], [3.081, 8.616, 6.981], [9.855, 7.387, 18.172], [1.392, 7.943, 24.53], [6.867, 5.379, 19.086], [4.893, 7.941, 24.526], [1.462, 6.937, 19.744], [-0.223, 8.05, 20.063], [0.461, 2.138, 17.411], [3.143, 1.543, 24.092], [3.506, -0.284, 18.94], [3.066, 5.446, 20.383], [4.114, 4.413, 15.114], [4.588, 2.236, 18.612], [3.146, 3.013, 22.701], [6.645, 3.012, 22.71], [0.923, 3.465, 18.868], [1.401, 5.5, 24.474], [1.474, 8.737, 17.096], [-0.358, 3.016, 22.713], [6.642, 1.539, 24.096], [6.624, 0.343, 18.441], [1.936, 6.633, 15.497], [8.392, 5.499, 24.481], [4.488, 8.52, 19.023], [8.812, 5.644, 18.395], [0.259, 6.822, 12.834], [8.713, 6.662, 20.332], [1.176, 1.772, 19.97], [1.396, 2.692, 24.522], [6.647, 0.286, 22.51], [1.502, 6.832, 17.578], [3.151, 5.541, 22.516], [-0.365, 0.29, 22.515], [2.469, 4.714, 18.48], [4.895, 4.13, 22.998], [-0.36, 8.261, 22.716], [6.646, 5.539, 22.519], [3.924, -0.542, 14.596], [3.141, 8.261, 22.709], [8.391, 2.69, 24.53], [4.786, 0.672, 17.434], [0.332, 5.625, 14.862], [3.144, 6.792, 24.102], [0.702, 0.082, 17.045], [-0.358, 6.794, 24.109], [8.393, 4.131, 23.006], [5.057, -0.696, 20.882], [4.894, 0.247, 24.462], [6.643, 6.791, 24.106], [3.142, 0.286, 22.51], [8.352, 1.376, 20.234], [6.645, 8.258, 22.712], [4.894, 5.497, 24.475], [6.958, -0.177, 20.3], [-0.359, 1.543, 24.1], [6.604, 8.323, 19.432], [4.894, 9.375, 22.993], [-0.355, 5.542, 22.524], [8.391, 7.942, 24.534], [1.391, 9.378, 22.999], [4.89, 2.689, 24.522], [6.646, 6.592, 20.55], [5.141, 9.092, 17.152], [1.001, 9.466, 20.92], [-0.386, 9.973, 18.761], [1.391, 0.251, 24.466], [8.391, 9.379, 23.0], [-0.342, 0.579, 20.462], [1.396, 4.132, 23.0], [8.965, 6.785, 14.933], [8.389, 0.248, 24.473], [1.55, 4.188, 20.858], [4.551, 4.171, 20.851], [3.518, 1.52, 20.468], [5.664, 1.351, 13.707], [6.393, 7.111, 15.45], [1.438, 4.954, 11.57], [4.599, 6.923, 20.398], [9.452, 0.259, 16.04], [10.302, 1.796, 14.206], [8.147, 2.2, 17.462], [8.777, 8.481, 12.79], [4.956, 4.446, 17.444], [0.106, 5.342, 16.892], [8.645, 9.351, 20.903], [1.486, 3.892, 14.55], [7.897, 2.29, 14.074], [2.838, 0.788, 16.669], [9.546, 4.009, 19.112], [7.829, 8.905, 16.981], [4.082, 7.758, 15.508]]}, "run_times": ["melt and quench of 2 cells with the learned potential PET-MAD, 64 runs (162 atoms): 1,986 to 5,332 s each on 4 vCPUs (AMD EPYC, Intel Xeon).", "r²SCAN relaxation, 128 runs (162 atoms): 138 to 1,000 s each on 16 vCPUs (AMD EPYC, Intel Xeon).", "HSE06 single point, 4 runs (162 atoms): 457 to 751 s each on 16 vCPUs (AMD EPYC)."]}